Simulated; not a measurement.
{"formula": "Nd2Zr2O7", "space_group": "Fd-3m", "property": "infrared spectrum", "method": {"name": "r²SCAN, from the harmonic vibrations at Γ and the Born charges", "program": "our DFT code", "known_error": "In our tests of r²SCAN on 200 measured infrared and Raman lines of 41 crystals, half of the frequencies were within 1.6% and nine in ten within 7%, soft ones worst, but no intensity was compared with a measurement; none of those tests used our PAW files with 4f in the core."}, "notes": ["By symmetry, the optical modes are A1g + Eg + 4T2g, seen in Raman spectra alone; 7T1u, seen in infrared spectra alone; and 3A2u + 3Eu + 2T1g + 4T2u, seen in neither.", "Only a few kinds of bond are examined in naming a mode's motion, so it may also stretch others.", "The lines are at their harmonic, transverse frequencies. Stability away from Γ wasn't calculated. Intensities are areas, averaged over directions and for a mole of the formula as it's written. A relative one has the largest as 100, and is null where symmetry forbids the line. Only the main shares of the kinetic energy are given.", "The remaining notes are on the crystal's structure and ground state.", "Nd is calculated as trivalent, with its 4f electrons held in the core, so their moment and levels are left out. Its PAW file is pslibrary's, regenerated with an added f projector that was set by agreement with VASP.", "The gap in r²SCAN is usually too narrow, but the 4f levels that are left out, above all Pr's and Tb's, can really lie inside a wide gap, and make the real one narrower still."], "caution": "The crystal's structure or ground state is in some doubt; see the notes after the results.", "structure": {"origin_choice": 2, "cell": {"a": 10.709}, "sites": [["Nd", "16c", 0, 0, 0], ["Zr", "16d", 0.5, 0.5, 0.5], ["O", "8a", 0.125, 0.125, 0.125], ["O", "48f", 0.4157, 0.125, 0.125]], "relaxed_in": "r²SCAN", "starting_structure": "a measured one from the Crystallography Open Database"}, "values": {"infrared_active_lines": 7, "strongest_line_cm-1": 327, "its_intensity_km_per_mol": 7331, "total_intensity_km_per_mol": 13382, "highest_polar_longitudinal_frequency_cm-1": 667, "lines": [{"frequency_cm-1": 45, "symmetry": "T2u", "relative_intensity": null, "raman_active": false, "kinetic_energy": "Nd 99%"}, {"frequency_cm-1": 85, "symmetry": "Eu", "relative_intensity": null, "raman_active": false, "kinetic_energy": "Nd 91%"}, {"frequency_cm-1": 93, "symmetry": "T1u", "relative_intensity": 5, "raman_active": false, "kinetic_energy": "Nd 44%, Zr 44%"}, {"frequency_cm-1": 123, "symmetry": "T1u", "relative_intensity": 14, "raman_active": false, "kinetic_energy": "Nd 79%"}, {"frequency_cm-1": 132, "symmetry": "T2u", "relative_intensity": null, "raman_active": false, "kinetic_energy": "Zr 95%"}, {"frequency_cm-1": 133, "symmetry": "Eu", "relative_intensity": null, "raman_active": false, "kinetic_energy": "O 66%, Zr 31%"}, {"frequency_cm-1": 191, "symmetry": "T1u", "relative_intensity": 40, "raman_active": false, "kinetic_energy": "Zr 48%, O 42%"}, {"frequency_cm-1": 216, "symmetry": "T1u", "relative_intensity": 1, "raman_active": false, "kinetic_energy": "O 93%"}, {"frequency_cm-1": 238, "symmetry": "A2u", "relative_intensity": null, "raman_active": false, "kinetic_energy": "Nd 75%, O 16%"}, {"frequency_cm-1": 250, "symmetry": "T1g", "relative_intensity": null, "raman_active": false, "kinetic_energy": "O 100%"}, {"frequency_cm-1": 287, "symmetry": "T2u", "relative_intensity": null, "raman_active": false, "kinetic_energy": "O 97%"}, {"frequency_cm-1": 293, "symmetry": "A2u", "relative_intensity": null, "raman_active": false, "kinetic_energy": "Zr 87%"}, {"frequency_cm-1": 307, "symmetry": "T2g", "relative_intensity": null, "raman_active": true, "kinetic_energy": "O 100%"}, {"frequency_cm-1": 325, "symmetry": "Eg", "relative_intensity": null, "raman_active": true, "kinetic_energy": "O 100%"}, {"frequency_cm-1": 327, "symmetry": "T1u", "relative_intensity": 100, "raman_active": false, "kinetic_energy": "Zr 51%, O 40%", "motion": "stretches Zr–O"}, {"frequency_cm-1": 361, "symmetry": "A2u", "relative_intensity": null, "raman_active": false, "kinetic_energy": "O 84%"}, {"frequency_cm-1": 385, "symmetry": "T1u", "relative_intensity": 2, "raman_active": false, "kinetic_energy": "O 91%"}, {"frequency_cm-1": 387, "symmetry": "Eu", "relative_intensity": null, "raman_active": false, "kinetic_energy": "Zr 60%, O 34%", "motion": "stretches Zr–O"}, {"frequency_cm-1": 411, "symmetry": "T2g", "relative_intensity": null, "raman_active": true, "kinetic_energy": "O 100%"}, {"frequency_cm-1": 490, "symmetry": "A1g", "relative_intensity": null, "raman_active": true, "kinetic_energy": "O 100%"}, {"frequency_cm-1": 497, "symmetry": "T1u", "relative_intensity": 22, "raman_active": false, "kinetic_energy": "O 90%", "motion": "stretches Zr–O"}, {"frequency_cm-1": 532, "symmetry": "T2g", "relative_intensity": null, "raman_active": true, "kinetic_energy": "O 100%"}, {"frequency_cm-1": 559, "symmetry": "T1g", "relative_intensity": null, "raman_active": false, "kinetic_energy": "O 100%", "motion": "stretches Zr–O"}, {"frequency_cm-1": 563, "symmetry": "T2u", "relative_intensity": null, "raman_active": false, "kinetic_energy": "O 98%", "motion": "stretches Zr–O"}, {"frequency_cm-1": 752, "symmetry": "T2g", "relative_intensity": null, "raman_active": true, "kinetic_energy": "O 100%", "motion": "stretches Zr–O"}]}, "ground_state": {"method": "r²SCAN", "program": "our DFT code", "energy_above_hull_meV_per_atom": 0, "magnetic_order_without_4f_moments": "none"}, "notes_on_the_results": {"notes": ["The Born charges, as means over directions and each element's atoms, are 4.10 for Nd, 5.62 for Zr and −2.78 for O. A line's dipole needn't follow from the mean Born charges, since their principal values run from −3.94 to −1.93 for O. A flat surface's strongest phonon polariton, at which the permittivity is −1, lies at 624 cm⁻¹.", "The remaining notes are on the crystal's structure and ground state.", "Learned potentials relaxed some other structures of this formula and put them higher, and DFT didn't calculate them, so one may still be lower."]}, "run_times": {"this_property": ["Our DFT code, r²SCAN DFPT Γ-point phonons, permittivity and Born charges with their ground state (22 atoms, 3×3×3 k-mesh, 4×4×4 k-mesh for the field's response in a reduced basis): 2.6 min on 16 vCPUs (AMD EPYC)."]}}